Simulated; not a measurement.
{"formula": "La4IrPdTe2", "space_group": "P2/m", "property": "magnetic ground state among collinear orders", "method": {"name": "r²SCAN+rVV10", "program": "dft", "known_error": "On metals with no moment on V to Ni or in an f shell in our tests, it told rightly whether a magnet has a net moment or is an antiferromagnet in 4 of 7, gave moments to 7 of 18 that have no magnetic order, and made weak magnets' moments several times too large. Its competing phases and elements may have used any of our builds. Put on one zero, their energies agreed within 0.13 meV per atom in nine of ten, but about one magnetic run in fifty ended in another state."}, "notes": ["The values with spin–orbit coupling rest on a further run, with no atom moved and the spins started along c. All the others leave it out.", "This is the lowest state found from seven collinear starts."], "caution": "Some of these results are doubtful; see the notes after them.", "structure": {"cell": {"a": 7.432, "b": 4.285, "c": 8.029, "beta": 107.47}, "sites": [["La", "2m", 0.2496, 0, 0.786], ["La", "2n", 0.2296, 0.5, 0.2121], ["Ir", "1a", 0, 0, 0], ["Pd", "1e", 0.5, 0.5, 0], ["Te", "1f", 0, 0.5, 0.5], ["Te", "1g", 0.5, 0, 0.5]], "relaxed_in": "r²SCAN+rVV10", "starting_structure": "a calculated one from the Alexandria database"}, "values": {"magnetic_order": "ferromagnetic", "kind_of_order_is_decided_in_this_method": false, "net_moment_μB_per_formula_unit": 0.25, "magnetisation_T": 0.012, "spin_polarisation_at_fermi_level_percent": -6, "with_spin_orbit": {"net_spin_moment_μB_per_formula_unit": 0.29}, "without_it_on_the_same_k_points": {"net_spin_moment_μB_per_formula_unit": 0.36}}, "ground_state": {"method": "r²SCAN+rVV10", "program": "dft", "energy_above_hull_meV_per_atom": 56}, "notes_on_the_results": {"notes": ["Its moments are too faint for the states to be ranked, so the kind of order isn't decided.", "The polarisation is averaged over about 0.1 eV, and is negative since it favours the minority spin.", "The pairs that Te bridges at over 140° are La–Te–La at 6.52 to 6.72 Å (180°). The moment lies between the atoms. DFT often gives a metal weak moments that the real one lacks, so this one's may not be real.", "Its states at the Fermi level have no value with spin–orbit coupling, since the ground state and the further runs with it and without it don't all have the same net moment, which may or may not be the coupling's doing."]}}